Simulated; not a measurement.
{"formula": "C10H6N2S2", "space_group": "C2/c", "property": "effective masses", "method": {"name": "r²SCAN+rVV10 without spin–orbit coupling or phonons, as the bare bands' conductivity masses, averaged over each edge's carriers at 300 K", "program": "The DFT code and BoltzTraP2 26.3.1", "known_error": "We have no test on crystals of molecules, whose masses depend strongly on the functional, and whose real carriers often hop as small polarons."}, "notes": ["A carrier's mass is the harmonic mean over directions.", "The distance to the next band is the least at one k-point, among the states within 0.1 eV of the edge.", "Values are capped at 50 mₑ. A heavier mass is only rough, and the interpolation's noise can make it far too light.", "Coordinates of k are in the reciprocal axes of the conventional cell."], "caution": "Some of these results are doubtful; see the notes after them.", "structure": {"cell": {"a": 12.199, "b": 7.239, "c": 10.219, "beta": 106.91}, "sites": [["C", "8f", 0.0432, 0.0195, 0.2126], ["C", "8f", 0.0672, 0.1768, 0.1449], ["C", "8f", 0.1066, 0.1387, 0.7053], ["C", "8f", 0.1475, 0.1661, 0.0723], ["C", "8f", 0.1841, 0.1371, 0.6291], ["H", "8f", 0.0965, 0.2633, 0.7593], ["H", "8f", 0.1668, 0.2891, 0.0219], ["H", "8f", 0.2321, 0.261, 0.6211], ["N", "8f", 0.2044, 0.012, 0.0625], ["S", "8f", 0.0066, 0.3852, 0.353]], "relaxed_in": "r²SCAN+rVV10", "starting_structure": "a measured one from the Crystallography Open Database"}, "values": {"electron_mass_mₑ": 1.0, "electron_masses_by_direction_mₑ": {"along c": 0.56, "along b": 1.1, "normal to the bc plane": 3.7}, "electron_density_of_states_mass_mₑ": 1.2, "effective_density_of_conduction_states_at_300_K_per_cm3": 3.5e+19, "conduction_bottom_at": "zone-boundary point k = (1, 0, 0)", "distance_to_the_next_conduction_band_eV": 0.66, "hole_mass_mₑ": 2.9, "hole_masses_by_direction_mₑ": {"at 2° from c": 1.6, "along b": 2.5, "at 2° from the normal to the bc plane": "over 50"}, "hole_density_of_states_mass_mₑ": 5.5, "effective_density_of_valence_states_at_300_K_per_cm3": 3.2e+20, "valence_top_at": "near k = (0, 0.55, 0)", "distance_to_the_next_valence_band_eV": 0.25}, "ground_state": {"method": "r²SCAN+rVV10", "program": "dft", "energy_above_hull_meV_per_atom": 256, "magnetic_order": "none"}, "notes_on_the_results": {"notes": ["Holes, whose edge lies at a point near k = (0, 0.55, 0): 1.65 mₑ at 2° from c, 2.53 along b and 58 at 2° from the normal to the bc plane, with a harmonic mean of 2.95. Their density-of-states mass, with all bands and valleys, is 5.47 mₑ. At the edge's own wavevector, the next band lies 0.47 eV lower. Among the states within 0.1 eV of the edge, that vertical distance falls to about 0.25 eV.", "HSE06 puts the valence top at zone-boundary point k = (0.5, 0.5, 0), so the holes' masses may differ from these.", "The remaining notes are on the crystal's structure and ground state.", "In our tests on crystals of molecules, so narrow a gap in r²SCAN+rVV10 was typically 25 to 40% narrower than HSE06's, which may itself be too narrow."]}, "run_times": {"this_property": ["r²SCAN+rVV10 single point with band energies, 6 runs (40 atoms, 24 k-points): from 4 s (bands at 1 k-point) to 30 s (bands at 320 k-points) on 16 vCPUs (AMD EPYC), summing to 1.9 min.", "BoltzTraP2, band interpolation and Boltzmann transport (40 atoms, 4 bands, 546 irreducible k-points): 4 s on 4 vCPUs (Intel Xeon).", "Together these used 30 vCPU-minutes."]}}